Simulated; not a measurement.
{"formula": "LiZn(CO3)(OH)", "space_group": "Pmn2_1", "property": "point defect", "of": {"defect": "F on O's site", "site": ["O", "2a", 0, 0.5258, 0.9436]}, "method": {"name": "HSE06 supercell at one k-point, with the atoms held where r²SCAN left them after a search in PBEsol, and corrected for its size", "program": "VASP 6.6.1, with our DFT code for the band gap and the permittivities, and pydefect 0.10.1 for the correction"}, "notes": ["The remaining notes are on the crystal's structure and ground state.", "The gap in r²SCAN is typically 20 to 30% too narrow, by our tests."], "caution": "Some of these results are doubtful; see the notes after them.", "structure": {"cell": {"a": 3.305, "b": 5.292, "c": 9.531}, "sites": [["Li", "2a", 0, 0.1668, 0], ["Zn", "2a", 0, 0.4295, 0.338], ["H", "2a", 0, 0.6283, 0.029], ["C", "2a", 0, 0.9413, 0.2715], ["O", "2a", 0, 0.1485, 0.1996], ["O", "2a", 0, 0.5258, 0.9436], ["O", "2a", 0, 0.728, 0.2079], ["O", "2a", 0, 0.9549, 0.4061]], "relaxed_in": "r²SCAN", "starting_structure": "a calculated one from the Open Quantum Materials Database"}, "values": {"host_band_gap_eV": 5.92, "stable_charges": [1, -1], "transition_levels": [{"charges": "+1/-1", "above_valence_band_eV": 4.01, "below_conduction_band_eV": 1.92}]}, "ground_state": {"method": "r²SCAN", "program": "our DFT code", "energy_above_hull_meV_per_atom": 0, "magnetic_order": "none"}, "notes_on_the_results": {"notes": ["Charges from +1 to −1 were calculated, in a supercell of 96 atoms whose images lie 10.6 Å apart. There, at one mean-value k-point, away from Γ, VASP relaxed 13 defect structures with PBEsol, and then, with r²SCAN, the best at each charge that the defect held. A relaxation stops, often at its first step in the second functional, once it is predicted to gain under 4 meV more in the first or 8 meV in the second, and that gain is counted. One that runs out of steps may have up to 50 meV left. The size correction (after Kumagai and Oba) uses a static permittivity of 4.6 to 7.7 by axis. Of three sites it is on the one that is lowest at a charge of +1, by 0.86 and 1.10 eV in PBEsol. Its other charges were started only there, and on another site its levels may differ. Of the four sites that O has, only three were calculated.", "VASP then ran HSE06 on three of the defect's structures and on the perfect cell, with the atoms held. Those are the states that were stable in r²SCAN or might become so, and the hybrid hasn't tested any other charge. The valence-band top is the perfect cell's highest level, moved by r²SCAN's step from its k-point to the true top, and the gap of 5.9 eV is HSE06's by our DFT code.", "As the Fermi level rises through the gap, the defect's charge goes from +1 to −1. (+1/−1) lies 4.01 eV above the valence-band top and 1.92 eV below the conduction-band bottom. It takes more than one electron at once (negative U), and there the charge 0 lies 1.05 eV higher.", "Counting from the valence-band top, the study from r²SCAN's energies, in the same gap, has (+1/−1) at 3.82 eV.", "At a charge of +1, it has 1 H at 1.61 Å, 1 Li at 2.04 Å and 2 Zn at 2.07 Å, where O had 1 H at 0.98 Å, 2 Zn at 1.95 Å and 1 Li at 1.97 Å, and one H atom has moved 0.7 Å away from the defect's site. At a charge of −1, it has 2 Li at 1.93 to 1.98 Å and 2 Zn at 2.18 to 2.35 Å, where O had 1 H at 0.98 Å and 2 Zn at 1.95 Å (of which 1 H is now 2.67 Å away), and lies 3.0 Å off the site, and one H atom has moved 1.2 Å off its site.", "At a charge of −1 it has moved so far that it is really an interstitial beside a vacancy. Only the nearest neighbours are listed, so longer bonds may be left out.", "HSE06 often makes so wide a gap too narrow, by a few tenths of an eV or, in the widest, by over 2 eV, so levels may lie further from one edge or both than is given, and one just inside the true gap may be missed."], "on_the_method": {"known_error": "Twenty donors' levels were 0.13 eV from measured ones on average, but the eight deeper than 0.1 eV were 0.3 off and the worst 1.2."}}, "run_times": {"this_property": ["Our DFT code, r²SCAN single point (16 atoms, 60 k-points): 9 s on 4 vCPUs (Intel Xeon).", "Our DFT code, HSE06 single point with band energies (16 atoms, 30 k-points, bands at 3 k-points): 36 s on 16 vCPUs (AMD EPYC).", "Our DFT code, r²SCAN single point with band energies (16 atoms, 150 k-points, bands at 4 k-points): 14 s on 4 vCPUs (Intel Xeon).", "Our DFT code, r²SCAN DFPT Γ-point phonons, permittivity and Born charges with their ground state (16 atoms, 60 k-points, further k-points of its own for the field's response): 35 s on 16 vCPUs (AMD EPYC).", "pydefect, finite-size charge corrections, 14 runs: 2 to 3 s each on 4 vCPUs, summing to 31 s.", "Its runs, timed or not, include those on the perfect crystal, and the semilocal search for the defect's structures."]}}